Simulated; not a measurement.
{"formula": "Rh2FeSn", "space_group": "I4/mmm", "property": "plasma frequency and Fermi velocity", "method": {"name": "r²SCAN", "program": "The DFT code and BoltzTraP2 26.3.1", "known_error": "In our tests on 28 metals, its plasma frequencies missed the measured ones by 13% in the median and were mostly too high, most of all in the magnets Fe and FeSn, at 1.7 and 2.6 times the measured."}, "notes": ["BoltzTraP2 interpolated the bands from 301 irreducible k-points. The sums over the Fermi surface are at 300 K, without spin–orbit coupling. The plasma frequency is Drude's, unscreened. All electrons are taken to have one mean free path λ, which isn't calculated. Correlations that make electrons heavier are left out.", "These are the figures of the magnetic order that is given, and can change much with that order.", "The remaining notes are on the crystal's structure and ground state.", "r²SCAN can give a metal moments that are too large, or that the real one lacks, and can choose the wrong order."], "caution": "The crystal's structure or ground state is in some doubt; see the notes after the results.", "values": {"plasma_frequency_eV": 5.14, "rms_fermi_velocity_1e5_m_per_s": 7.64, "resistivity_times_mean_free_path_1e-16_ohm_m2": 15.9, "lowest_plasma_frequency_eV": 4.25, "highest_plasma_frequency_eV": 6.58, "resistivity_times_mean_free_path_along_best_axis_1e-16_ohm_m2": 9.79, "resistivity_times_mean_free_path_along_worst_axis_1e-16_ohm_m2": 23.2, "spin_polarisation_of_current_percent": 69}, "structure": {"cell": {"a": 4.134, "c": 6.99}, "sites": [["Rh", "4d", 0, 0.5, 0.25], ["Fe", "2a", 0, 0, 0], ["Sn", "2b", 0, 0, 0.5]], "relaxed_in": "r²SCAN", "starting_structure": "a calculated one from the Materials Project"}, "ground_state": {"method": "r²SCAN", "program": "dft", "energy_above_hull_meV_per_atom": 0, "magnetic_order": "ferromagnetic"}, "notes_on_the_results": {"notes": ["The plasma frequency is 4.25 eV in the ab plane and 6.58 along c, with a root mean square of 5.14.", "The resistivity times λ is 23.2 × 10⁻¹⁶ Ω m² in the ab plane and 9.79 along c, with a harmonic mean of 15.9.", "The mean plasma frequency is 4.72 eV for the majority spin and 2.03 eV for the minority spin, which add in squares. In these sums the two spins have 0.12 and 0.14 states per eV and atom, with root-mean-square velocities of 10.3 and 4.13 × 10⁵ m/s. With one relaxation time, the current's spin polarisation is 69%, in favour of the majority spin.", "The remaining notes are on the crystal's structure and ground state.", "Learned potentials relaxed some other structures of this formula and put them higher, and DFT didn't calculate them, so one may still be lower."]}, "run_times": {"this_property": ["r²SCAN single point with band energies, 3 runs (4 atoms, 3,456 k-points, spin-polarised): from 13 s (bands at 126 k-points) to 24 s (bands at 320 k-points) on 16 vCPUs (AMD EPYC), summing to 52 s.", "BoltzTraP2, band interpolation and Boltzmann transport, 2 runs (4 atoms, 10 bands): 18 s (126 irreducible k-points) and 21 s (301 irreducible k-points) on 4 vCPUs (Intel Xeon).", "Together these used 16 vCPU-minutes."]}}